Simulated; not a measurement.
{"formula": "CaBi2SnO6", "space_group": "R3", "property": "Seebeck coefficient against doping and temperature", "of": {"carriers": "holes"}, "method": {"name": "Boltzmann equation at a constant relaxation time, on r²SCAN's bands with spin–orbit coupling", "program": "The DFT code and BoltzTraP2 26.3.1", "known_error": "In our only tests with gaps over 1 eV in r²SCAN, on three oxides and TiCoSb, whose gaps reach 2.2 eV, it fell short of all 14 measured coefficients, typically by a third."}, "notes": ["BoltzTraP2 interpolated the bands from 192 k-points that symmetry leaves distinct, and misses further points near the edges by about 1 meV.", "Each mass is that of one parabolic band with as many holes and the same conductivity or Seebeck coefficient.", "The values without an axis are for grains of all orientations side by side.", "While one sign of carrier conducts, the coefficient depends on how the relaxation time changes with energy, and not on its length. The second set of values has scattering in proportion to the density of states, which in doped crystals missed measurements by more, nearly always falling short, and sometimes had the wrong sign.", "Doping only moves the Fermi level in the static crystal's bands, which is crude at 10²¹ per cm³. Phonon drag and polarons are left out, and whether the crystal can be so doped or so heated isn't calculated.", "The remaining notes are on the crystal's structure and ground state.", "With spin–orbit coupling a gap in r²SCAN is usually too narrow, so it needn't be nearer the real one than the gap without."], "caution": "Some of these results are doubtful; see the notes after them.", "structure": {"cell": {"a": 5.89, "c": 14.804}, "sites": [["Ca", "3a", 0, 0, 0], ["Bi", "3a", 0, 0, 0.2175], ["Bi", "3a", 0, 0, 0.717], ["Sn", "3a", 0, 0, 0.5082], ["O", "9b", 0.0111, 0.4187, 0.7793], ["O", "9b", 0.033, 0.7551, 0.6069]], "relaxed_in": "r²SCAN", "starting_structure": "a calculated one from the Alexandria database"}, "values": {"net_doping_per_cm3": [1e+18, 1e+19, 1e+20, 1e+21], "seebeck_coefficient_microvolt_per_K": {"300 K": [791, 593, 394, 190], "600 K": [824, 626, 427, 226], "900 K": [862, 664, 465, 268]}, "seebeck_coefficient_with_scattering_by_density_of_states_microvolt_per_K": {"300 K": [777, 578, 379, 173], "600 K": [847, 649, 451, 256], "900 K": [918, 719, 521, 328]}, "seebeck_coefficient_by_axis_microvolt_per_K": {"a": {"300 K": [800, 601, 402, 198], "600 K": [830, 632, 433, 232], "900 K": [868, 669, 471, 273]}, "c": {"300 K": [777, 579, 380, 175], "600 K": [813, 614, 416, 215], "900 K": [850, 652, 453, 256]}}, "conductivity_over_relaxation_time_1e18_per_ohm_m_s": {"300 K": [0.0025, 0.025, 0.25, 2.4], "600 K": [0.0017, 0.017, 0.17, 1.6], "900 K": [0.0013, 0.013, 0.13, 1.2]}, "conductivity_over_relaxation_time_by_axis_1e18_per_ohm_m_s": {"a": {"300 K": [0.0023, 0.023, 0.23, 2.3], "600 K": [0.0016, 0.016, 0.16, 1.6], "900 K": [0.0013, 0.013, 0.13, 1.3]}, "c": {"300 K": [0.0028, 0.028, 0.28, 2.6], "600 K": [0.0017, 0.017, 0.17, 1.6], "900 K": [0.0013, 0.013, 0.13, 1.2]}}, "fermi_level_below_the_valence_band_top_eV": {"300 K": [-0.19, -0.13, -0.07, -0.01], "600 K": [-0.42, -0.31, -0.19, -0.06], "900 K": [-0.67, -0.49, -0.31, -0.12]}, "conductivity_mass_in_electron_masses": {"300 K": [11, 11, 11, 12], "600 K": [17, 17, 17, 18], "900 K": [22, 22, 22, 23]}, "seebeck_mass_in_electron_masses": {"300 K": [10, 10, 9.9, 8.8], "600 K": [6.5, 6.5, 6.4, 6.0], "900 K": [5.8, 5.8, 5.8, 5.6]}, "highest_power_factor_over_relaxation_time_1e10_W_per_m_K2_s": {"300 K": 8.7, "600 K": 7.9, "900 K": 8.9}, "doping_at_that_power_factor_per_cm3": {"300 K": 1e+21, "600 K": 1e+21, "900 K": 1e+21}, "seebeck_coefficient_at_that_power_factor_microvolt_per_K": {"300 K": 193, "600 K": 226, "900 K": 268}, "gap_of_these_bands_eV": 3.0}, "ground_state": {"method": "r²SCAN", "program": "dft", "energy_above_hull_meV_per_atom": 39, "magnetic_order": "none"}, "notes_on_the_results": {"notes": ["The holes are so heavy that they may hop rather than move in bands, which the calculation assumes.", "The bands have a gap of 3.00 eV, against a gap of 3.50 eV without spin–orbit coupling.", "Within 0.3 eV of their top, the valence bands have maxima at the zone-boundary point k = (0, 0, 1.5) (one valley), at a point near k = (0.18, 0.08, 1.45) (one valley, in one spin–orbit branch, 0.18 eV lower) and at a point near k = (0.12, 0.14, 1.48) (one valley, in one spin–orbit branch, 0.19 eV lower). Here k is in the reciprocal axes of the conventional cell. Valleys with a barrier of under 15 meV between them count as one. Where the coupling parts the spins, a valley that is named for a point may lie beside it.", "The highest power factor is sought among the dopings of 10¹⁷ to 10²¹ per cm³ that give the coefficient the carriers' own sign, and leave the Fermi level within 0.5 eV of the gap. At 600 and 900 K it is still rising at one of those limits.", "The remaining notes are on the crystal's structure and ground state.", "Without spin–orbit coupling, a wide gap in r²SCAN of an oxide of Bi is typically within about 10% of the measured edge of absorption."]}, "run_times": {"this_property": ["r²SCAN+SOC single point with band energies, 3 runs (10 atoms, 4×4×4 k-mesh): from 9 s (bands at 7 k-points) to 32 s (bands at 169 k-points) on 16 vCPUs, summing to 63 s.", "BoltzTraP2, band interpolation and Boltzmann transport (10 atoms, 12 bands, 192 irreducible k-points): 13 s on 4 vCPUs (AMD EPYC).", "BoltzTraP2, band interpolation and search for valleys (10 atoms, 12 bands, 192 irreducible k-points): 4 s on 4 vCPUs (AMD EPYC).", "Together these used 18 vCPU-minutes."]}}